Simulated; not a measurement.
{"material": "amorphous W₅₆N₃₉Si₅", "nominal_atomic_percent": {"N": 39.0, "Si": 5.0, "W": 56.0}, "how_its_cells_were_made": "The learned potential PET-MAD-S 1.6 cooled 6 melts of about 100 atoms (starting temperature 3700 to 4200 K) at 82 to 93 K/ps, with its pressure corrected to DFT's, to 45% of their starting temperature, and then to 300 K in a few ps. VASP, in r²SCAN at one k-point, without spin, then relaxed each glass's atoms and volume at 0 K. Springs keep nitrogen atoms from pairing while a cell is hot, so a real melt might lose that nitrogen as gas. So fast a quench leaves more disorder than a real glass has, and the composition may really crystallise or unmix. A quench can leave far fewer Si–N bonds than a sputtered film has.", "cell": "Number 4 of 4. One cell's values scatter about the glass's.", "atoms_in_the_cell": {"N": 40, "Si": 5, "W": 57}, "structure": {"method": "A learned potential's quench, relaxed in r²SCAN by VASP.", "cubic_cell_side_angstrom": 11.069, "positions_angstrom": {"N": [[8.68, 4.79, 1.52], [9.32, 5.45, 7.49], [8.08, 6.97, 2.75], [2.23, 5.78, 3.01], [6.73, 2.3, 7.09], [7.28, 9.9, 2.61], [0.98, 6.86, 7.05], [7.85, 8.22, 7.72], [1.03, 7.43, 0.33], [3.36, 6.01, 5.58], [8.08, 3.3, 4.51], [5.23, 2.56, 4.57], [4.38, 6.93, 0.41], [1.67, 4.31, 6.6], [8.67, 10.94, 5.16], [10.81, 6.81, 9.16], [7.37, 3.05, 9.93], [8.99, 0.36, 0.9], [4.49, 3.22, 9.33], [2.22, 9.63, 5.24], [2.13, 1.79, 10.08], [1.43, 4.21, 9.24], [5.58, 5.07, 3.54], [4.48, 6.9, 8.54], [4.62, 9.27, 10.25], [5.69, 7.42, 2.72], [7.05, 5.94, 9.56], [3.23, 8.96, 1.65], [1.96, 9.16, 8.48], [8.55, 7.3, 5.34], [5.75, 5.17, 6.62], [2.45, 5.16, 0.39], [10.94, 9.67, 6.22], [9.63, 2.15, 6.58], [1.02, 1.0, 7.08], [1.71, 10.53, 11.02], [10.8, 10.46, 8.89], [5.2, 3.66, 1.0], [9.78, 5.26, 4.24], [10.71, 7.99, 2.56]], "Si": [[4.16, 0.34, 8.07], [4.75, 1.9, 1.1], [7.69, 8.85, 10.87], [10.29, 4.36, 1.03], [0.32, 0.19, 2.97]], "W": [[4.14, 6.63, 3.77], [3.88, 8.91, 8.44], [8.85, 8.51, 2.1], [6.45, 3.69, 5.75], [4.47, 0.91, 3.43], [10.32, 1.27, 8.33], [5.32, 1.09, 6.0], [7.32, 3.32, 1.08], [6.33, 9.36, 7.21], [9.24, 4.13, 5.93], [10.74, 3.53, 3.65], [0.27, 9.03, 4.25], [8.76, 6.88, 8.92], [7.68, 5.08, 3.39], [10.65, 10.76, 10.92], [9.02, 9.08, 6.12], [4.1, 10.51, 0.66], [1.67, 4.0, 1.93], [6.22, 10.5, 9.63], [7.45, 6.22, 6.57], [6.81, 7.72, 4.39], [0.28, 5.12, 7.86], [6.67, 0.25, 1.16], [5.2, 9.32, 2.64], [2.07, 7.59, 5.58], [1.85, 1.94, 3.87], [8.01, 0.62, 7.01], [1.7, 0.07, 9.03], [0.13, 8.54, 8.02], [4.78, 6.95, 6.64], [6.0, 4.42, 10.15], [10.41, 6.65, 5.77], [8.35, 1.37, 10.27], [0.63, 5.58, 10.63], [2.23, 1.28, 1.13], [5.54, 7.41, 10.08], [8.79, 0.21, 3.02], [10.23, 8.03, 10.73], [7.91, 6.34, 0.42], [5.94, 1.96, 8.82], [0.36, 6.34, 3.45], [2.64, 10.1, 3.28], [6.77, 10.49, 4.66], [2.55, 0.42, 5.93], [4.34, 9.33, 5.25], [1.04, 9.12, 1.46], [4.28, 3.56, 3.03], [2.78, 6.92, 1.42], [5.45, 5.7, 1.52], [8.85, 9.83, 8.81], [7.09, 2.1, 3.33], [0.3, 2.63, 10.28], [2.24, 4.59, 4.71], [2.91, 3.61, 10.3], [10.25, 1.94, 1.51], [10.56, 0.42, 5.53], [0.58, 2.84, 6.22]]}}, "density": {"method": "The volume that VASP's r²SCAN gave after the learned potential's quench.", "known_error": "Against 31 measured amorphous metals it was 3% high on average, and its root-mean-square error in a change was 9%.", "g_per_cm3": 13.7}, "resistivity": {"method": "Calculated by the Kubo–Greenwood formula, in r²SCAN without spin, by our plane-wave PAW DFT code, at 500 eV on a shifted 3×3×3 mesh. The formula's delta function is broadened to a half-width of 0.1 eV at 1/e of its height. The conductivity is averaged over the axes. The structure is VASP's relaxed one, with no thermal motion, so the temperature enters only by the Fermi function. Spin–orbit coupling, localisation beyond the cell, and a real sample's impurities, voids and surfaces are left out.", "known_error": "It narrowly missed our bar on 93 measured amorphous metals with under 40% of Mn, Fe and Co. It was about 10% low on average, and the root-mean-square error of the logarithm was 26% (32% among films), against 53% for one constant. By a split made afterwards, the 71 that are based on transition metals give 21% against 28%, with 83% of clearly different pairs in the right order, where our bar is 85%. All ten that measure over 300 µΩ cm came out at 0.4 to 0.7 of that. Only one of the 93 held nitrogen, and none was a boride or phosphide of an early transition metal.", "cautions": ["Some of these results are doubtful; see the notes after them."], "at_300_k_microohm_cm": 289.0, "at_other_broadenings_microohm_cm": {"0.05 eV": 285.0, "0.2 eV": 258.0, "0.4 eV": 244.0}, "notes_on_the_results": {"cautions": ["In this cell, the program found no broadening at which the conductivity is level at 300 K.", "The ten checked alloys that were calculated at over 200 µΩ cm came out at 0.5 to 1.4 of their measured values, and mostly too low."]}}, "density_of_states": {"method": "Our sums over the same levels, in r²SCAN without spin, by our plane-wave PAW DFT code, each broadened by exp(−x²/s²) with s = 0.15 eV, and counting both spins.", "known_error": "It wasn't checked against measurements. A measured Sommerfeld coefficient is larger than the bare one, by the electrons' coupling to vibrations and spins.", "at_the_fermi_level_per_ev_and_atom": 0.38}, "run_times": ["r²SCAN ground state and Kubo–Greenwood sums in our DFT code (102 atoms): 153 s on 16 vCPUs (AMD EPYC)."]}